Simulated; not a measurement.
{"formula": "LaPdIrO6", "space_group": "P-31c", "property": "Mössbauer parameters", "of": {"nucleus": "193Ir"}, "method": {"name": "r²SCAN", "program": "dft", "known_error": "These runs use the DFT code's usual PAW data, as the ground state did."}, "notes": ["The hyperfine field rests on the calculated magnetic order, leaves out its orbital and dipolar parts, which can be as large, and isn't given as a value. It has hardly been tested at this nucleus, and may be several times off.", "Spin–orbit coupling is left out, which can move the gradients at and beside Ir. In our tests it moved some heavy elements' by next to nothing, and Bi's in Bi₂Se₃ by over half.", "The gradients are those of the magnetic state, whose order, uneven filling of the orbitals or slight distortion can give a site a gradient or an asymmetry that the structure's symmetry forbids.", "The gradient at Ir depends on how its open d shell is filled, which spin–orbit coupling, left out here, can change. In our tests on four salts of Fe with nearly degenerate d orbitals, the splittings were mostly 1.6 to 3 times too large.", "The remaining notes are on the crystal's structure and ground state.", "The magnetic orders were compared without spin–orbit coupling, which is strong on Ir, and can change which is lowest.", "r²SCAN can choose the wrong magnetic order, or give one to a crystal that really has none."], "caution": "The crystal's structure or ground state is in some doubt; see the notes after the results.", "values": {"sites": {"Ir": {"isomer_shift_mm_per_s": 0.06, "quadrupole_splitting_mm_per_s": -4.24, "Vzz_1e21_V_per_m2": -27.5, "asymmetry": 0, "Vzz_axis": "along c", "contact_hyperfine_field_T": null}}}, "structure": {"cell": {"a": 5.227, "c": 10.296}, "sites": [["La", "2b", 0, 0, 0], ["Pd", "2c", "1/3", "2/3", 0.25], ["Ir", "2d", "2/3", "1/3", 0.25], ["O", "12i", 0.006, 0.3711, 0.6451]], "relaxed_in": "r²SCAN", "starting_structure": "a calculated one from the Alexandria database"}, "ground_state": {"method": "r²SCAN", "program": "dft", "energy_above_hull_meV_per_atom": 19, "magnetic_order": "antiferromagnetic"}, "notes_on_the_results": {"notes": ["The parameters are for atoms at rest. Velocities are for the γ ray of 73 keV. The splitting has the sign of eQVzz, for the ground level's tabulated quadrupole moment Q of +751 mb (Stone, IAEA, INDC(NDS)-0833, 2021).", "At Ir the calculation gives a contact hyperfine field of size 62.7 T.", "By Löwdin's projections in the DFT code, Ir's d orbitals hold 6.74 electrons, and dxy + dx²−y² − (dxz + dyz)/2 − dz² is −0.40, with z along the axis of Vzz. These counts move charge from anions to cations, so they compare only between sites with like neighbours, and to about 0.03 electron. A positive imbalance makes Vzz more positive, but uneven p orbitals, which aren't counted, often outweigh it.", "The isomer shift is against Ir metal, from the density at the nucleus by a straight line that is fitted to the measured shifts of 7 sites. So few sites make the known error itself unsure, and five of them are complex ions, which we calculated in salts of our own choice.", "The remaining notes are on the crystal's structure and ground state.", "Without a U, the gap in r²SCAN of a compound with moments on an open d shell can be several times too narrow.", "We don't give the band gap with spin–orbit coupling, which is in doubt."]}, "run_times": {"this_property": ["r²SCAN single point with electric field gradients (18 atoms, 196 k-points, spin-polarised): 3.3 min on 4 vCPUs (Intel Xeon).", "r²SCAN single point (18 atoms, 196 k-points, spin-polarised): 53 s on 16 vCPUs (AMD EPYC).", "Together these used 27 vCPU-minutes."]}}